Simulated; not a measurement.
{"formula": "NdAlO3", "space_group": "R-3c", "property": "the electronic and static permittivities, Born charges and optical vibrations at Γ", "method": {"name": "the dielectric response, starting from the crystal as relaxed in RPBE", "program": "our DFT code", "run_in": "RPBE", "as_run": ["Our DFT code calculated the response to a field and the vibrations at Γ by perturbation theory in RPBE, for the relaxed crystal."], "by_quantity": ["birefringence: RPBE, of the electrons alone, at long wavelengths; in size", "refractive index: RPBE, of the electrons alone, at long wavelengths"], "in_general": "Perturbation theory gives the electronic permittivity and, except in most magnets, the Born charges. Where it can't take the ground state's functional, another stands in. Harmonic vibrations give the ions' part. Against measurements, r²SCAN's electronic permittivity was typically 5% off (HSE06's 2%), at worst 31% high or 66% low, and the top frequency 3%. Across 120 crystals, r²SCAN's static permittivity was typically 4% off below 20, and 21% above. Our DFT code gives the electrons' response and force constants. A repeat uses VASP. Our own scripts take slopes where runs give only forces or Berry phases, impose symmetry and sum rules, find the modes, and apply Gonze and Lee's formulas.", "caveats": ["Our PAW files hold the 4f electrons of Nd in the core, as those of a trivalent ion, so its 4f moments and levels are left out unless a method treats that shell by name."]}, "notes": ["Our DFT code calculated the response to a field and the vibrations at Γ by perturbation theory in RPBE, for the relaxed crystal."], "values": {"electronic_permittivity": 4.54, "static_permittivity": 30.8, "refractive_index": 2.13, "birefringence": 0.033, "lowest_optical_vibration_at_Γ_in_cm⁻¹": 41, "highest_vibration_at_Γ_without_the_longitudinal_shift_in_cm⁻¹": 711, "highest_vibration_at_Γ_with_the_longitudinal_shift_in_cm⁻¹": 711}, "structure": {"cell": {"a": 5.429, "c": 13.126}, "sites": [["Nd", "6a", 0, 0, 0.25], ["Al", "6b", 0, 0, 0], ["O", "18e", 0.4443, 0, 0.25]], "relaxed_in": "RPBE", "starting_structure": "a calculated one from the Materials Project"}, "notes_on_the_results": {"notes": ["Electronic permittivity ε∞, with the ions held: 4.58 in the plane of a and b and 4.44 along c, with a mean of 4.54. Well below the gap and above the vibrations, the mean gives a refractive index of 2.130, and the birefringence is 0.033, with the lower index for a field along c.", "Born charges in e, as means over directions: Nd +4.21, Al +2.98, O −2.40.", "Static permittivity, with the ions free and the cell held: 22.8 in the plane of a and b and 46.8 along c, with a mean of 30.8. Of the 26.3 that the ions add to the mean, 12.6 comes from the vibration at 115 cm⁻¹ (kinetic energy 57% O, 33% Nd and 11% Al), 8.13 from that at 180 cm⁻¹ (57% O, 29% Nd and 14% Al) and 3.72 from that at 400 cm⁻¹ (62% Al and 38% O). The polar vibrations' mean frequency, weighted by what each adds and taken over inverse squares, is 145 cm⁻¹.", "Optical vibrations at Γ, without the longitudinal shift, run from 41 to 711 cm⁻¹, and number 27. The lowest one's kinetic energy is 76% O and 24% Nd, and the highest one's 100% O. With the field that a long polar wave brings, the polar vibrations reach 691 cm⁻¹ at most, so the highest frequency is still the 711 of one that isn't polar."]}, "run_times": {"this_calculation": ["Our DFT code, RPBE DFPT Γ-point phonons, permittivity and Born charges with their ground state (10 atoms, 108 k-points, 144-point k-mesh for the field's response in a reduced basis): 84 s on 4 vCPUs (AMD EPYC)."]}}